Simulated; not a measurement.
{"formula": "Li2Sc2ZrSe6", "space_group": "C2/m", "property": "effective masses", "method": {"name": "r²SCAN without spin–orbit coupling or phonons, as the bare bands' conductivity masses, averaged over each edge's carriers at 300 K", "program": "The DFT code and BoltzTraP2 26.3.1", "known_error": "In our tests against HSE06 with spin–orbit coupling, r²SCAN's mean masses were 8% off for the electrons of 12 semiconductors and 13% off for the holes of nine, which were mostly too light."}, "notes": ["A carrier's mass is the harmonic mean over directions.", "The distance to the next band is the least at one k-point, among the states within 0.1 eV of the edge.", "Coordinates of k are in the reciprocal axes of the conventional cell.", "The remaining notes are on the crystal's structure and ground state.", "The gap in r²SCAN is typically 20 to 30% too narrow, by our tests."], "structure": {"cell": {"a": 6.675, "b": 11.521, "c": 6.819, "beta": 108.9}, "sites": [["Li", "4g", 0, 0.1657, 0], ["Sc", "4h", 0, 0.3334, 0.5], ["Zr", "2c", 0, 0, 0.5], ["Se", "4i", 0.2513, 0, 0.2605], ["Se", "8j", 0.2443, 0.1664, 0.7395]], "relaxed_in": "r²SCAN", "starting_structure": "a calculated one from the Alexandria database"}, "values": {"electron_mass_mₑ": 0.6, "electron_masses_by_direction_mₑ": {"at 4° from a": 0.47, "along b": 0.54, "at 4° from the normal to the ab plane": 0.94}, "electron_density_of_states_mass_mₑ": 1.5, "effective_density_of_conduction_states_at_300_K_per_cm3": 4.8e+19, "conduction_bottom_at": "zone-boundary point k = (0.5, 0.5, −0.5)", "distance_to_the_next_conduction_band_eV": 0.3, "hole_mass_mₑ": 0.51, "hole_masses_by_direction_mₑ": {"along b": 0.35, "along a": 0.37, "normal to the ab plane": 3.4}, "hole_density_of_states_mass_mₑ": 1.1, "effective_density_of_valence_states_at_300_K_per_cm3": 3e+19, "valence_top_at": "Γ", "distance_to_the_next_valence_band_eV": 0.0}, "ground_state": {"method": "r²SCAN", "program": "dft", "energy_above_hull_meV_per_atom": 8, "magnetic_order": "none"}, "run_times": {"this_property": ["r²SCAN single point with band energies (11 atoms, 36 k-points, bands at 67 k-points): 28 s on 4 vCPUs (Intel Xeon).", "r²SCAN single point with band energies, 5 runs (11 atoms, 36 k-points): from 7 s (bands at 115 k-points) to 19 s (bands at 320 k-points) on 16 vCPUs, summing to 59 s.", "BoltzTraP2, band interpolation and Boltzmann transport (11 atoms, 6 bands, 689 irreducible k-points): 27 s on 4 vCPUs (AMD EPYC).", "Together these used 19 vCPU-minutes."]}}